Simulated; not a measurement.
{"series": "Core levels after adsorption of the compounds SiX4 on Ru(0001), with a quarter layer of O in hcp hollows (2×2)", "what_changes": "the ligands", "about": "These values are gathered from the members' own records, and the series may have further members that aren't given here. A pair of members is compared in the methods that have both. The methods disagree on it if two put it in opposite orders, each by more than any stated margin, and it's otherwise too close to tell if one is within that margin. Signs are counted likewise. A percentage is null where the mean size is within the margin. Agreement between methods doesn't show that they're right.", "quantities": [{"quantity": "Si 2p3/2 binding energy from the Fermi level, in eV", "methods_and_checks": ["Plane-wave PAW DFT in VASP 6.6.1, as the difference of total energies with and without a core hole, corrected on a surface for the hole's periodic images. Each functional takes the same structure, which r²SCAN+rVV10 in our DFT code relaxed, mostly from a learned potential's proposal. Each element's binding energies are tied to one measured line, so the functionals' agreement on their size shows little, and it's their changes between members that test them. The runs have a frozen core, and on our test molecules r²SCAN's 2p shifts of Al, Si, P and S were on average 6 to 7% larger than all-electron PySCF's, by up to 0.6 eV, and some metals' were off by as large a share or more. A small shift whose initial- and final-state parts nearly cancel can be off by a larger one. A member with unlike atoms of an element gives the sort that its note names. Unless the quantity names an element, that atom can be of another element from one member to the next, as the one that binds comes first. Outside metals each face has its own zero, its vacuum level, so a change of binding energy between faces includes that of their potentials, and spectra wouldn't show it as it stands. Members can differ in their site and coverage, and their own records have the known errors."], "members": [{"member": "SiCl4", "note": "2p3/2 of Si in SiCl4, bonded to 4 Cl; its sort is unchecked against measurements", "r²SCAN": 103.43, "RPBE": 103.14, "PBEsol": 103.09}, {"member": "SiBr4", "note": "2p3/2 of Si in SiBr4, bonded to 4 Br, and to O of the surface; its sort is unchecked against measurements", "r²SCAN": 102.17, "RPBE": 101.98, "PBEsol": 102.01}, {"member": "SiI4", "note": "2p3/2 of Si in SiI4, bonded to 4 I, and to O of the surface; its sort is unchecked against measurements", "r²SCAN": 101.32, "RPBE": 101.22, "PBEsol": 101.3}, {"member": "SiMe4", "note": "2p3/2 of Si in SiMe4, bonded to 4 C; its own record has a doubt; its sort is unchecked against measurements. With a hole in every cell the work function is under 2 eV, so the species probably draws too many electrons.", "r²SCAN": 99.98, "RPBE": 100.05, "PBEsol": 99.94}, {"member": "Si(OEt)4", "note": "2p3/2 of Si in Si(OEt)4, bonded to 4 O; its own record has a doubt; its sort is unchecked against measurements. With a hole in every cell the work function is under 2 eV, so the species probably draws too many electrons.", "r²SCAN": 102.89, "RPBE": 102.76, "PBEsol": 102.61}], "agreement": {"margin": 0.1, "all methods": {"on_each_member's_sign": {"agree": 5, "disagree": 0}, "on_each_pair's_order": {"agree": 10, "disagree": 0}}, "RPBE against r²SCAN": {"on_each_member's_sign": {"agree": 5, "disagree": 0}, "on_each_pair's_order": {"agree": 10, "disagree": 0}, "mean_difference": -0.128, "mean_absolute_difference_as_percent_of_the_mean_size": 0.2, "mean_absolute_difference_in_changes_between_members_as_percent_of_their_mean_size": 9.6}, "PBEsol against r²SCAN": {"on_each_member's_sign": {"agree": 5, "disagree": 0}, "on_each_pair's_order": {"agree": 10, "disagree": 0}, "mean_difference": -0.168, "mean_absolute_difference_as_percent_of_the_mean_size": 0.2, "mean_absolute_difference_in_changes_between_members_as_percent_of_their_mean_size": 10.4}}}, {"quantity": "shift of the named atom's line from the free molecule's, in eV", "methods_and_checks": ["Plane-wave PAW DFT in VASP 6.6.1, as the difference of total energies with and without a core hole, corrected on a surface for the hole's periodic images. Each functional takes the same structure, which r²SCAN+rVV10 in our DFT code relaxed, mostly from a learned potential's proposal. Each element's binding energies are tied to one measured line, so the functionals' agreement on their size shows little, and it's their changes between members that test them. The runs have a frozen core, and on our test molecules r²SCAN's 2p shifts of Al, Si, P and S were on average 6 to 7% larger than all-electron PySCF's, by up to 0.6 eV, and some metals' were off by as large a share or more. A small shift whose initial- and final-state parts nearly cancel can be off by a larger one. A member with unlike atoms of an element gives the sort that its note names. Unless the quantity names an element, that atom can be of another element from one member to the next, as the one that binds comes first. Outside metals each face has its own zero, its vacuum level, so a change of binding energy between faces includes that of their potentials, and spectra wouldn't show it as it stands. Members can differ in their site and coverage, and their own records have the known errors."], "members": [{"member": "SiCl4", "note": "2p3/2 of Si in SiCl4, bonded to 4 Cl; counted from free SiCl4's Si bonded to 4 Cl; its sort is unchecked against measurements", "r²SCAN": -1.56, "RPBE": -1.75, "PBEsol": -1.59}, {"member": "SiBr4", "note": "2p3/2 of Si in SiBr4, bonded to 4 Br, and to O of the surface; counted from free SiBr4's Si bonded to 4 Br; its sort is unchecked against measurements", "r²SCAN": -2.27, "RPBE": -2.33, "PBEsol": -2.16}, {"member": "SiI4", "note": "2p3/2 of Si in SiI4, bonded to 4 I, and to O of the surface; counted from free SiI4's Si bonded to 4 I; its sort is unchecked against measurements", "r²SCAN": -2.26, "RPBE": -2.27, "PBEsol": -2.11}, {"member": "SiMe4", "note": "2p3/2 of Si in SiMe4, bonded to 4 C; counted from free SiMe4's Si bonded to 4 C; its own record has a doubt; its sort is unchecked against measurements. With a hole in every cell the work function is under 2 eV, so the species probably draws too many electrons.", "r²SCAN": -0.51, "RPBE": -0.57, "PBEsol": -0.49}, {"member": "Si(OEt)4", "note": "2p3/2 of Si in Si(OEt)4, bonded to 4 O; counted from free Si(OEt)4's Si bonded to 4 O; its own record has a doubt; its sort is unchecked against measurements. With a hole in every cell the work function is under 2 eV, so the species probably draws too many electrons.", "r²SCAN": 0.6, "RPBE": 0.47, "PBEsol": 0.56}], "agreement": {"margin": 0.1, "all methods": {"on_each_member's_sign": {"agree": 5, "disagree": 0}, "on_each_pair's_order": {"agree": 9, "disagree": 0, "too_close_to_tell": 1}}, "RPBE against r²SCAN": {"on_each_member's_sign": {"agree": 5, "disagree": 0}, "on_each_pair's_order": {"agree": 9, "disagree": 0, "too_close_to_tell": 1}, "mean_difference": -0.09, "mean_absolute_difference_as_percent_of_the_mean_size": 6.3, "mean_absolute_difference_in_changes_between_members_as_percent_of_their_mean_size": 5.7}, "PBEsol against r²SCAN": {"on_each_member's_sign": {"agree": 5, "disagree": 0}, "on_each_pair's_order": {"agree": 9, "disagree": 0, "too_close_to_tell": 1}, "mean_difference": 0.042, "mean_absolute_difference_as_percent_of_the_mean_size": 4.9, "mean_absolute_difference_in_changes_between_members_as_percent_of_their_mean_size": 6.9}}}, {"quantity": "shift from the substrate's own line, of a surface atom that the species has changed, in eV", "methods_and_checks": ["Plane-wave PAW DFT in VASP 6.6.1, as the difference of total energies with and without a core hole, corrected on a surface for the hole's periodic images. Each functional takes the same structure, which r²SCAN+rVV10 in our DFT code relaxed, mostly from a learned potential's proposal. Each element's binding energies are tied to one measured line, so the functionals' agreement on their size shows little, and it's their changes between members that test them. The runs have a frozen core, and on our test molecules r²SCAN's 2p shifts of Al, Si, P and S were on average 6 to 7% larger than all-electron PySCF's, by up to 0.6 eV, and some metals' were off by as large a share or more. A small shift whose initial- and final-state parts nearly cancel can be off by a larger one. A member with unlike atoms of an element gives the sort that its note names. Unless the quantity names an element, that atom can be of another element from one member to the next, as the one that binds comes first. Outside metals each face has its own zero, its vacuum level, so a change of binding energy between faces includes that of their potentials, and spectra wouldn't show it as it stands. Members can differ in their site and coverage, and their own records have the known errors."], "members": [{"member": "SiCl4", "note": "3d5/2 of surface Ru bonded to 9 Ru, and to Cl of the species; its sort is unchecked against measurements", "r²SCAN": -0.43, "RPBE": -0.4, "PBEsol": -0.36}, {"member": "SiBr4", "note": "3d5/2 of surface Ru bonded to 9 Ru, and to Br of the species; its sort is unchecked against measurements", "r²SCAN": -0.4, "RPBE": -0.37, "PBEsol": -0.33}, {"member": "SiI4", "note": "3d5/2 of surface Ru bonded to 9 Ru, and to I of the species; its sort is unchecked against measurements", "r²SCAN": -0.37, "RPBE": -0.33, "PBEsol": -0.31}, {"member": "SiMe4", "note": "3d5/2 of surface Ru bonded to H and 9 Ru; its sort is unchecked against measurements", "r²SCAN": -0.42, "RPBE": -0.39, "PBEsol": -0.35}, {"member": "Si(OEt)4", "note": "3d5/2 of surface Ru bonded to 9 Ru, and to O of the species; its sort is unchecked against measurements", "r²SCAN": -0.4, "RPBE": -0.39, "PBEsol": -0.34}], "agreement": {"margin": 0.1, "all methods": {"on_each_member's_sign": {"agree": 5, "disagree": 0}, "on_each_pair's_order": {"agree": 0, "disagree": 0, "too_close_to_tell": 10}}, "RPBE against r²SCAN": {"on_each_member's_sign": {"agree": 5, "disagree": 0}, "on_each_pair's_order": {"agree": 0, "disagree": 0, "too_close_to_tell": 10}, "mean_difference": 0.028, "mean_absolute_difference_as_percent_of_the_mean_size": 6.9, "mean_absolute_difference_in_changes_between_members_as_percent_of_their_mean_size": null}, "PBEsol against r²SCAN": {"on_each_member's_sign": {"agree": 5, "disagree": 0}, "on_each_pair's_order": {"agree": 0, "disagree": 0, "too_close_to_tell": 10}, "mean_difference": 0.066, "mean_absolute_difference_as_percent_of_the_mean_size": 16.3, "mean_absolute_difference_in_changes_between_members_as_percent_of_their_mean_size": null}}}, {"quantity": "C 1s binding energy from the Fermi level, in eV", "methods_and_checks": ["Plane-wave PAW DFT in VASP 6.6.1, as the difference of total energies with and without a core hole, corrected on a surface for the hole's periodic images. Each functional takes the same structure, which r²SCAN+rVV10 in our DFT code relaxed, mostly from a learned potential's proposal. Each element's binding energies are tied to one measured line, so the functionals' agreement on their size shows little, and it's their changes between members that test them. The runs have a frozen core, and on our test molecules r²SCAN's 2p shifts of Al, Si, P and S were on average 6 to 7% larger than all-electron PySCF's, by up to 0.6 eV, and some metals' were off by as large a share or more. A small shift whose initial- and final-state parts nearly cancel can be off by a larger one. A member with unlike atoms of an element gives the sort that its note names. Unless the quantity names an element, that atom can be of another element from one member to the next, as the one that binds comes first. Outside metals each face has its own zero, its vacuum level, so a change of binding energy between faces includes that of their potentials, and spectra wouldn't show it as it stands. Members can differ in their site and coverage, and their own records have the known errors."], "members": [{"member": "SiMe4", "note": "1s of C in SiMe4, bonded to 3 H and Si; the mean of 3 at 283.82 and 1 at 283.46 in r²SCAN; its own record has a doubt; its sort is unchecked against measurements. With a hole in every cell the work function is under 2 eV, so the species probably draws too many electrons.", "r²SCAN": 283.73, "RPBE": 283.84, "PBEsol": 283.71}, {"member": "Si(OEt)4", "note": "1s of C in Si(OEt)4, bonded to 2 H, O and C; its own record has a doubt; its sort is unchecked against measurements. With a hole in every cell the work function is under 2 eV, so the species probably draws too many electrons.", "r²SCAN": 286.37, "RPBE": 286.3, "PBEsol": 286.23}], "agreement": {"margin": 0.1, "all methods": {"on_each_member's_sign": {"agree": 2, "disagree": 0}, "on_each_pair's_order": {"agree": 1, "disagree": 0}}, "RPBE against r²SCAN": {"on_each_member's_sign": {"agree": 2, "disagree": 0}, "on_each_pair's_order": {"agree": 1, "disagree": 0}, "mean_difference": 0.02, "mean_absolute_difference_as_percent_of_the_mean_size": 0.0, "mean_absolute_difference_in_changes_between_members_as_percent_of_their_mean_size": 6.8}, "PBEsol against r²SCAN": {"on_each_member's_sign": {"agree": 2, "disagree": 0}, "on_each_pair's_order": {"agree": 1, "disagree": 0}, "mean_difference": -0.08, "mean_absolute_difference_as_percent_of_the_mean_size": 0.0, "mean_absolute_difference_in_changes_between_members_as_percent_of_their_mean_size": 4.5}}}]}